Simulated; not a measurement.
{"formula": "Sb8Se3", "space_group": "R-3m", "property": "optical response and colour of a metal", "method": {"name": "r²SCAN+rVV10", "program": "dft", "known_error": "In our tests on 21 metals, its reflectance near 633 nm missed the measured one by 4 percentage points in the median, but by 19 to 28 in copper, TiN and AuAl₂, and in an earlier test by 38 in VN."}, "notes": ["The spectrum is that of independent particles, without local fields or spin–orbit coupling. The free electrons' damping isn't calculated, but taken as 0.1 eV. The transitions between bands are smeared by 0.1 eV, and their lifetimes, which would smooth peaks and dips, are left out.", "A reflectance is a flat surface's at normal incidence, and the colour is that of its mirror reflection in daylight. They and ε are means over polarisations. The film is free-standing and has that mean ε, and the sunlight is AM1.5G. The sphere is far smaller than the wavelength, and a value for a range is a mean over photon energy.", "Local fields would change ε most for light polarised perpendicular to its layers."], "caution": "Some of these results are doubtful; see the notes after them.", "structure": {"cell": {"a": 4.208, "c": 62.908}, "sites": [["Sb", "6c", 0, 0, 0.0906], ["Sb", "6c", 0, 0, 0.179], ["Sb", "6c", 0, 0, 0.3614], ["Sb", "6c", 0, 0, 0.4488], ["Se", "3a", 0, 0, 0], ["Se", "6c", 0, 0, 0.2819]], "relaxed_in": "r²SCAN+rVV10", "starting_structure": "a calculated one from the Alexandria database"}, "values": {"unscreened_plasma_energy_of_free_electrons_eV": null, "polarisation_of_plasmon_and_onset": "none, as they are those of the mean ε", "lowest_plasmon_eV": null, "interband_onset_eV": null, "reflectance_percent": {"450 nm": 65, "550 nm": 66, "633 nm": 62, "650 nm": 61}, "permittivity_at_633_nm": {"ε1": 14, "ε2": 40}, "interband_ε2": {"0.5 eV": 44, "0.75 eV": 29, "1 eV": 23, "1.25 eV": 25, "1.5 eV": 33, "2 eV": 41, "3 eV": 22, "5 eV": 4.8}, "colour_CIELAB": {"L*": 84, "a*": -2, "b*": 0, "C*": 2}, "sunlight_absorbed_by_an_opaque_piece_percent": 40, "daylight_through_a_10_nm_film_percent": 9, "width_of_hyperbolic_range_eV": 0.0, "absorption_of_a_small_sphere_in_water_um2_per_um3": {"400 to 700 nm": 8.0, "700 to 1350 nm": 2.4}, "mean_interband_ε2_from_800_to_2500_nm": 28}, "ground_state": {"method": "r²SCAN+rVV10", "program": "dft", "energy_above_hull_meV_per_atom": 19, "magnetic_order": "none"}, "notes_on_the_results": {"notes": ["In this method it is a semimetal, whose few free carriers depend on how the Fermi level is smeared. Their plasma energy comes out about 1.1 eV (1.2 across c and 1.0 along c), which is too rough to count as a value, and the plasmon gets none either.", "Up to 8 eV, the mean ε₂ of the transitions between bands has a local peak of 44 at 2.1 eV. It is already over 1 at 0.3 eV, the lowest energy that is looked at, so no onset is given.", "At 633 nm, depending on the polarisation, it reflects 63% across c and 59% along c, a contrast of 4 points.", "The absorption of a small sphere of it in water has no strong, clear peak between 0.5 and 5 eV, but rises to 108 μm² per μm³ by 5 eV. The sphere's plasmon needs ε₁ near −3.5 and a small ε₂.", "From 2.14 eV to 2.34 eV, ε₁ is negative for one polarisation and positive for another, and that is the widest of several such stretches. But to count as hyperbolic it has to be larger in size than ε₂ in both, and no such range is 0.05 eV wide. Within that stretch it comes nearest at 2.25 eV, where ε is −5.9 + 39i across c and 6.6 + 47i along c.", "The remaining notes are on the crystal's structure and ground state.", "The ground state's bands, in r²SCAN+rVV10, touch or overlap only slightly, and that functional can close a real gap."]}, "run_times": {"this_property": ["r²SCAN+rVV10 single point with independent-particle optics (11 atoms, 169 k-points, 87 empty bands): 44 min on 4 vCPUs (AMD EPYC)."]}}